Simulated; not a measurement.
{"formula": "LaSnF7", "space_group": "P2_1/c", "property": "electric field gradients and quadrupole couplings", "method": {"name": "r²SCAN", "program": "dft", "known_error": "In our tests on 74 crystals, 83 quadrupole couplings of various elements lay typically 10% from the measured ones, and within 25% four times in five, though small ones can be far off."}, "notes": ["The gradients are for atoms at rest. Vzz is the tensor's principal value of largest size. A coupling is the size of eQVzz/h, for the isotope's tabulated quadrupole moment Q (Stone, IAEA, INDC(NDS)-0833, 2021). A site's number counts its element's sites in the structure's order.", "Spin–orbit coupling is left out, which can move the gradients at and beside Sn. In our tests it moved some heavy elements' by next to nothing, and Bi's in Bi₂Se₃ by over half.", "The remaining notes are on the crystal's structure and ground state.", "The gap of a halide in r²SCAN is typically 25 to 35% too narrow, by our tests."], "values": {"sites": {"La": {"Vzz_1e21_V_per_m2": -8.2, "asymmetry": 0.55, "Vzz_axis": "at 47° to its shortest bond (to F)", "isotope": "139La", "quadrupole_coupling_size_MHz": 40.8, "highest_NQR_line_MHz": 8.48}, "Sn": {"Vzz_1e21_V_per_m2": -1.01, "asymmetry": 0.35}, "F1": {"Vzz_1e21_V_per_m2": 12.3, "asymmetry": 0.09}, "F2": {"Vzz_1e21_V_per_m2": 3.45, "asymmetry": 0.65}, "F3": {"Vzz_1e21_V_per_m2": 12.1, "asymmetry": 0.03}, "F4": {"Vzz_1e21_V_per_m2": 12.4, "asymmetry": 0.07}, "F5": {"Vzz_1e21_V_per_m2": 11.9, "asymmetry": 0.06}, "F6": {"Vzz_1e21_V_per_m2": 12.7, "asymmetry": 0.07}, "F7": {"Vzz_1e21_V_per_m2": 12.9, "asymmetry": 0.03}}}, "structure": {"cell": {"a": 9.32, "b": 5.746, "c": 12.536, "beta": 118.23}, "sites": [["La", "4e", 0.1889, 0.2409, 0.2645], ["Sn", "4e", 0.2734, 0.7446, 0.0424], ["F", "4e", 0.0342, 0.7387, 0.9484], ["F", "4e", 0.037, 0.6008, 0.7313], ["F", "4e", 0.2592, 0.5523, 0.1678], ["F", "4e", 0.2697, 0.0219, 0.1335], ["F", "4e", 0.2833, 0.0414, 0.4585], ["F", "4e", 0.2878, 0.5571, 0.4196], ["F", "4e", 0.4876, 0.2344, 0.363]], "relaxed_in": "r²SCAN", "starting_structure": "a calculated one from the Materials Project"}, "ground_state": {"method": "r²SCAN", "program": "dft", "energy_above_hull_meV_per_atom": 0, "magnetic_order": "none"}, "run_times": {"this_property": ["r²SCAN single point with electric field gradients (36 atoms, 72 k-points): 17 s on 16 vCPUs (AMD EPYC)."]}}